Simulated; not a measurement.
{"formula": "Ti4CoSi", "space_group": "P4/mcc", "property": "a calculation that gave no result", "of": {"calculation": "magnetocrystalline anisotropy", "settings": {"functional": "r2SCAN", "self-consistent": false}}, "method": {"name": "magnetocrystalline anisotropy, for the crystal as relaxed in r²SCAN", "program": "dft"}, "notes": ["The remaining notes are on the crystal's structure and ground state.", "r²SCAN puts the magnetic metals Cr, Fe and Co too low in energy beside many of their compounds, so one that has been made can seem unstable, most of all where that element is among its competing phases."], "caution": "The crystal's structure or ground state is in some doubt; see the notes after the results.", "structure": {"cell": {"a": 6.035, "c": 4.982}, "sites": [["Ti", "8m", 0.153, 0.33, 0], ["Co", "2a", 0, 0, 0.25], ["Si", "2c", 0.5, 0.5, 0.25]], "relaxed_in": "r²SCAN", "starting_structure": "a calculated one, made by putting other elements into a structure from the Materials Project or the Crystallography Open Database and relaxing it with the learned potential PET-OMat"}, "ground_state": {"method": "r²SCAN", "program": "dft", "energy_above_hull_meV_per_atom": 91, "magnetic_order": "antiferromagnetic", "kind_of_order_is_decided_in_this_method": false}, "notes_on_the_results": {"notes": ["The anisotropy is not settled, since the spins' response to spin–orbit coupling could not be solved.", "The remaining notes are on the crystal's structure and ground state.", "The magnetic order is undecided, since the lowest states are too close to rank with confidence. DFT often gives a metal weak moments that the real one lacks, so this one's may not be real."]}, "run_times": {"this_calculation": ["r²SCAN single point with force-theorem magnetic anisotropy, stopped by an error (24 atoms, 108 k-points, spin-polarised): 67 s on 16 vCPUs (AMD EPYC)."]}}